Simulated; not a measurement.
{"formula": "PbTe", "space_group": "Fm-3m", "property": "point defect", "of": {"defect": "Te on Pb's site"}, "method": {"name": "HSE06 supercell at one k-point, with the atoms relaxed from where r²SCAN+rVV10 left them after a search in PBEsol, and corrected for its size, with r²SCAN+rVV10's changes of energy in a larger supercell of 128 atoms", "program": "VASP 6.6.1, with our DFT code for the band gap and the permittivities, our DFT code for the step to the valence-band top, and pydefect 0.10.1 for the correction", "known_error": "This sort of defect wasn't checked systematically, but donors' levels deeper than 0.1 eV were 0.3 eV from measured ones on average, and anion vacancies' 0.5 eV; those tests had no larger supercell and no relaxation in the hybrid. Any check of this hybrid's levels against measurement, here or in the notes, used r²SCAN's step from the supercell's highest filled level to the valence-band top. None was repeated with the hybrid's own step, which is used here. That step is calculated in our DFT code, and is taken to be the same in VASP."}, "notes": ["Charges from +2 to −2 were calculated, in a supercell of 54 atoms whose images lie 13.8 Å apart. There, at one mean-value k-point, away from Γ, VASP relaxed 16 defect structures with PBEsol, and then, with r²SCAN+rVV10, the best at each charge that the defect held. A relaxation stops, often at its first step in the second functional, once it is predicted to gain under 4 meV more in the first or 8 meV in the second, and that gain is counted. One that runs out of steps may have up to 50 meV left. The size correction (after Kumagai and Oba) uses a static permittivity of over 200.", "The remaining notes are on the crystal's structure and ground state.", "The ground state's two gaps alone don't show whether spin–orbit coupling has inverted the bands.", "Without spin–orbit coupling, the gap in r²SCAN+rVV10 of a compound of Pb, Bi or Po can be far wider than the real one, as it is in PbTe and Bi₂Te₃.", "With spin–orbit coupling a gap in r²SCAN+rVV10 is usually too narrow, unless the bands are inverted, so it needn't be nearer the real one than the gap without."], "caution": "Some of these results are doubtful; see the notes after them.", "structure": {"cell": {"a": 6.492}, "sites": [["Pb", "4a", 0, 0, 0], ["Te", "4b", 0.5, 0.5, 0.5]], "relaxed_in": "r²SCAN+rVV10", "starting_structure": "a measured one from the Crystallography Open Database"}, "values": {"host_band_gap_eV": 1.15, "stable_charges": [2, 1, -2], "further_charges_may_be_stable": true, "transition_levels": [{"charges": "+2/+1", "above_valence_band_eV": 0.55, "below_conduction_band_eV": 0.6}, {"charges": "+1/-2", "above_valence_band_eV": 0.64, "below_conduction_band_eV": 0.51}], "capture_of_a_carrier": {"charge_before": 2, "captures": "electron", "zero_phonon_line_eV": 0.6, "relaxation_energy_eV": null, "mean_phonon_energy_meV": null, "huang_rhys_factor": null, "classical_barrier_to_nonradiative_capture_eV": null, "emission_peak_if_radiative_eV": null, "emission_width_at_300_K_eV": null}}, "ground_state": {"method": "r²SCAN+rVV10", "program": "our DFT code", "energy_above_hull_meV_per_atom": 0, "magnetic_order": "none"}, "notes_on_the_results": {"notes": ["VASP then relaxed the perfect cell and five of the defect's structures in HSE06, on the same lattice but without dispersion forces. The perfect cell's atoms hardly moved. The valence-band top is the perfect cell's highest level, moved by HSE06's own step from its k-point to the true top, and the gap of 1.1 eV is HSE06's by our DFT code. These values leave out spin–orbit coupling, which narrows the ground state's gap by 0.93 eV. The step from the perfect cell's highest filled level to the valence-band top is 0.33 eV, by two HSE06 runs in our DFT code on r²SCAN+rVV10's structures: the perfect supercell at its one k-point, and the crystal's own cell on a k-mesh. Having only one k-point shifts that level, usually downwards through the exact exchange, and counting the step from it cancels that error.", "With r²SCAN+rVV10, VASP also relaxed the states that are stable or nearly so in a larger supercell, of 128 atoms whose images lie 18.4 Å apart, and corrected them likewise. That changed their energies by +0.05 eV at +2, +0.08 eV at +1, +0.23 eV at 0, +0.33 eV at −1 and +0.34 eV at −2. HSE06 wasn't run in that cell, and its energies at those charges are given the same changes.", "As the Fermi level rises through the gap, the defect's charge goes from +2 to +1, then −2. (+2/+1) lies 0.55 eV above the valence-band top and 0.60 eV below the conduction-band bottom. (+1/−2) lies 0.64 eV above the valence-band top and 0.51 eV below the conduction-band bottom. It takes more than one electron at once (negative U), and there the charge 0 lies 0.03 eV higher and −1 lies 0.14 eV higher.", "Counting from the valence-band top, the study from r²SCAN+rVV10's energies, in the same gap, has (+2/+1) at 0.52 eV; (+1/−2) at 0.66 eV.", "At a charge of +2, it has 6 Te at 2.83 to 3.42 Å, where Pb had 6 Te at 3.25 Å, and lies 0.3 Å off the site. At a charge of +1, with one unpaired electron and 59% of the atoms' spin on two Te, it has 6 Te at 2.82 to 3.44 Å, where Pb had 6 Te at 3.25 Å. At a charge of −2, it has 1 Te at 2.71 Å and 2 Pb at 3.08 to 3.13 Å, where Pb had 6 Te at 3.25 Å (of which 5 Te are now 3.47 to 4.71 Å away), and lies 1.7 Å off the site, and one Te atom has moved 1.0 Å away from the defect's site.", "At a charge of 0 it can rearrange, but the best such structure that was found misses being stable by 0.03 eV where it comes nearest: it has 3 Te at 2.86 to 2.94 Å, where Pb had 6 Te at 3.25 Å (of which 3 Te are now 4.04 to 4.20 Å away), and lies 1.3 Å off the site.", "The defect's own relaxation in HSE06 gained 0.05 eV at +2, 0.04 eV at +1, 0.03 eV at 0, 0.02 eV at −1 and 0.02 eV at −2.", "At a charge of +2 the defect can capture an electron from the conduction-band bottom, which frees 0.60 eV. The energy that the atoms then give to phonons is uncertain, since before they move the captured carrier may lie partly in a band, so it isn't given, and nor is what follows from it. Any error in HSE06's gap passes into these energies. In our one test, HSE06 put the emission of C in GaN 0.6 eV too low.", "Places off the site weren't searched at a charge of +2, and so small an ion may lie lower at one. Only the nearest neighbours are listed, so longer bonds may be left out."]}, "run_times": {"this_property": ["Our DFT code, r²SCAN single point, 2 runs (2 atoms): 3 s (8×8×8 k-mesh) and 6 s (5×5×5 k-mesh) on 4 vCPUs (Intel Xeon).", "Our DFT code, r²SCAN single point with band energies, 3 runs (2 atoms): from 3 s (5×5×5 k-mesh, bands at 47 k-points) to 5 s (5×5×5 k-mesh, bands at 13 k-points) on 4 vCPUs, summing to 12 s.", "Our DFT code, HSE06 single point with band energies (2 atoms, 6×6×6 k-mesh, bands at 1 k-point): 8 s on 16 vCPUs (AMD EPYC).", "Our DFT code, r²SCAN DFPT Γ-point phonons, permittivity and Born charges with their ground state (2 atoms, 7×7×7 k-mesh, 11×11×11 k-mesh for the density and further k-points of its own for the field's response): 38 s on 4 vCPUs (AMD EPYC).", "Our DFT code, r²SCAN DFPT Γ-point phonons with their ground state (2 atoms, 11×11×11 k-mesh): 12 s on 4 vCPUs (AMD EPYC).", "pydefect, finite-size charge corrections, 26 runs: 2 to 4 s each on 4 vCPUs, summing to 56 s.", "Our DFT code, HSE06 single point of the perfect supercell for the step to the valence-band top (54 atoms, 1 k-point): 22 s on 16 vCPUs (Intel Xeon).", "Our DFT code, HSE06 single point with band edges for the step to the valence-band top (2 atoms, 392 k-points): 8 s on 16 vCPUs (Intel Xeon).", "Its runs, timed or not, include those on the perfect crystal, and the semilocal search for the defect's structures."]}}